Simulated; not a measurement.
{"formula": "PrAsSe", "space_group": "P4/nmm", "property": "orbital make-up of the electronic states", "method": {"name": "r²SCAN, with Löwdin's projections of the states", "program": "our DFT code", "known_error": "In our tests on 61 crystals, our DFT code and VASP agreed within 0.05 eV on a centre and 1 point on a share nine times in ten, but another choice of orbitals often changes a share by 10 to 60% of itself, and typically moves a centre by 0.1 eV, or by 0.3 for an early metal's d and 0.7 for a metal's p."}, "notes": ["Our DFT code projects the states on free atoms' orbitals, made orthogonal by Löwdin's method, and our own script averages over energy, so counts and shares are approximate.", "A shell's centre is the mean energy of the middle 80% of its filled states, over all its element's atoms, and its marks are the means around their 10% and 90% points. Its count includes its share of the bonds, so a formally empty shell has one too.", "Energies are from the Fermi level, and states are counted down to −17 eV. A shell may have gaps between its marks, so its centre is a mean and needn't be a level. Weight in a distant band can pull a mark far out, and the centre too.", "Densities of states are of both spins, and are converged to about 5%, except beside narrow peaks and in dips. Those at the Fermi level are averaged over about 0.1 eV, so beside a steep edge they take in its tail.", "The rest of the states lies in shells that aren't named, such as most elements' outer s, or in no orbital, as between the atoms. Most metals' empty p shells aren't projected on, so their neighbours' counts and shares take in part of that weight.", "The d shell of Pr is wide enough to take in part of the neighbours' states, so its weight in the filled states and at the Fermi level can be too high.", "These states are calculated without spin–orbit coupling, which would split Se 4p.", "The remaining notes are on the crystal's structure and ground state.", "A real form can lie above another if it is made at high pressure or temperature. DFT can also misrank two forms, as r²SCAN puts rutile above anatase, and hcp Co above bcc.", "Pr is calculated as trivalent, with its 4f electrons held in the core, so their moment and levels are left out. Its PAW file is pslibrary's, regenerated with an added f projector that was set by agreement with VASP."], "caution": "The crystal's structure or ground state is in some doubt; see the notes after the results.", "structure": {"origin_choice": 2, "cell": {"a": 4.028, "c": 9.133}, "sites": [["Pr", "2c", 0.25, 0.25, 0.2781], ["As", "2a", 0.75, 0.25, 0], ["Se", "2c", 0.25, 0.25, 0.6247]], "relaxed_in": "r²SCAN", "starting_structure": "a calculated one from the Materials Project"}, "values": {"filled_shells": {"Pr 5d": {"electrons_per_atom": 2.0, "centre_eV": null, "lower_mark_eV": null, "upper_mark_eV": -0.8}, "As 4s": {"electrons_per_atom": 1.7, "centre_eV": -10.19, "lower_mark_eV": -12.1, "upper_mark_eV": -5.9}, "As 4p": {"electrons_per_atom": 3.4, "centre_eV": -2.34, "lower_mark_eV": null, "upper_mark_eV": -0.6}, "Se 4p": {"electrons_per_atom": 4.6, "centre_eV": -2.04, "lower_mark_eV": -3.5, "upper_mark_eV": -0.7}}, "states_at_the_fermi_level_per_eV_per_atom": 0.14, "mean_states_per_eV_per_atom_in_ranges_from_the_fermi_level": {"−1.5 to 0 eV": 0.73, "−0.3 to 0 eV": 0.39, "0 to 0.3 eV": 0.056, "0 to 1.5 eV": 0.12}, "shares_at_the_fermi_level_percent": {"Se 4p": 54, "As 4p": 33, "Pr 5d": 9, "As 4s": 2, "the rest": 3}, "states_at_the_fermi_level_per_eV_per_atom_of_its_element": {"Pr 5d": 0.038, "As 4s": 0.007, "As 4p": 0.14, "Se 4p": 0.23}}, "ground_state": {"method": "r²SCAN", "program": "our DFT code", "energy_above_hull_meV_per_atom": 37, "magnetic_order_without_4f_moments": "none"}, "notes_on_the_results": {"notes": ["Part of Pr 5d lies far down, among the s bands, which pull its lower mark down to −10.0 eV, and can pull its centre too, which comes out at −2.72 eV, so neither is given as a value.", "Part of As 4p lies far down, among the s bands, which pull its lower mark down to −5.9 eV, so that isn't given as a value.", "Within 1.5 eV of the Fermi level the density of states, per eV and atom and averaged over about 0.1 eV, is highest (1.16) at −1.35 eV. Within 1.5 eV of the Fermi level it is lowest (0.046) at +0.10 eV.", "The remaining notes are on the crystal's structure and ground state.", "The crystal lies 37 meV per atom above another structure of this formula, one built by analogy with a form of CeAsSe, in space group Pnma."]}, "run_times": {"this_property": ["Our DFT code, r²SCAN single point with density of states (6 atoms, 196 k-points, 2,048-point k-mesh for the density of states): 36 s on 4 vCPUs (AMD EPYC)."]}}